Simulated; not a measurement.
{"material": "PbHfO₃/Ca₀.₅Pb₀.₅SnO₃ on Ca₀.₅Pb₀.₅SnO₃(001)", "family": "junctions of perovskite oxides", "design": {"substrate": "Ca0.5Pb0.5SnO3", "face": "001", "first": "PbHfO3", "second": "Ca0.5Pb0.5SnO3"}, "junction": "PbHfO₃/Ca₀.₅Pb₀.₅SnO₃ on Ca₀.₅Pb₀.₅SnO₃(001)", "structure": "perovskite", "substrate": "Ca₀.₅Pb₀.₅SnO₃", "face": "(001)", "method": {"program": "dft", "version": "0.2.0 for most permittivities and relaxations of superlattices", "settings": "PAW at 520 eV. Each layer is relaxed in r²SCAN as a strained bulk crystal. Its band edges are those of a dielectric-dependent hybrid, which is PBE0 with its share of exact exchange set once to the inverse of the layer's electronic permittivity in r²SCAN. r²SCAN adds the shifts from a finer k-mesh and from spin–orbit coupling. The potentials at the atoms of an r²SCAN superlattice line up the two layers, whose middles are held while the interfaces relax, and the barriers are the mean of its two interfaces'."}, "check_against_measurements": {"summary": "The barrier for holes was compared with five measured junctions (Schafranek et al., 2011; Treske et al., 2015; Baniecki et al., 2017; Kim et al., 2019; Hoffmann et al., 2026), which are too few for a verdict. Two of the five are photoemission values that their authors think 0.3 and 0.4 eV too small, and two more junctions were left out since laboratories disagree. Its mean error was 0.58 eV in a value, more than the measured values' mean size of 0.34 eV, and 0.43 eV in a change between two junctions, which beats predicting no change (0.73 eV) only through one of the five. Two barriers calculated as 1.1 eV were measured as 0.16 and 0.30 eV, and one calculated as −0.54 eV as 0.15 eV. HSE06, which hadn't been chosen beforehand, did better on the same five, with 0.37 eV in a value and 0.16 eV in a change. The barrier for electrons did worse than predicting no change, with a mean error of 1.2 eV on six junctions, whose values were derived from valence offsets and gaps, or from tunnelling fits that their authors call underestimates (Kim et al., 2017 and 2019; Cho et al., 2021). Alloys and the gaps are unchecked.", "properties": {"barrier for holes": {"bar": "missed, with too few cases, an error in a change of 0.43 eV, against a bar of 0.35 and 0.73 for predicting no change, and an error in a value of 0.58 eV, against a bar of 0.17", "least_change_taken_as_resolved": "0.75 eV"}}, "failed": {"barrier for electrons": "an error in a change of 0.83 eV, against a bar of 0.13 and 0.27 for predicting no change"}}, "warnings": "An alloy is one small ordered cell, the interfaces are undoped, and the atoms don't vibrate. Whether a layer could be grown, or would relax its strain, separate or take another structure, is untested. Each bulk layer keeps a centre of inversion, so a ferroelectric is calculated unpolarised. The superlattice's free planes can polarise. In five junctions with a titanate, barring their moves in the plane changed the r²SCAN line-up by up to 0.05 eV. Relaxed in the DFT code's r²SCAN, eleven alloys' lattice constants lay from 0.1% below to 0.8% above the interpolated ones, so an alloy's strains can be out by that much. Two B cations in equal amounts are in rock-salt order, whose gap may be far from a random alloy's. The layers share an AO plane at one interface and a BO₂ plane at the other, and the barriers are the mean of the two. Those planes leave no charge even where the cations' valences differ, so any electron gas is left out.", "definitions": "The barrier for electrons is the second layer's conduction edge less the first's, and that for holes is the first's valence edge less the second's. Of the four methods, the last is the result, and the only one that the check against measurements speaks of. The substrate only sets the lattice in the plane. Strain is positive under tension, against a lattice that in an alloy is interpolated linearly between calculated ones.", "barriers_from_the_first_layer_into_the_second_eV": {"r²SCAN": {"electrons": -0.216, "holes": -0.234}, "HSE06": {"electrons": -0.194, "holes": -0.141}, "dielectric-dependent hybrid": {"electrons": -0.1, "holes": 0.033}, "that hybrid with spin–orbit coupling": {"electrons": 0.234, "holes": 0.019}}, "calculated_alignment": "between straddling and staggered, as one barrier is under 0.1 eV", "layers": [{"material": "PbHfO₃", "is_an_ordered_model_of_an_alloy": false, "strains_along_the_cell_vectors_in_the_plane_percent": [-2.37, -2.37], "principal_strains_in_the_plane_percent": [-2.37, -2.37], "strain_along_the_growth_percent": 2.38, "mean_bonds_A": {"Hf–O": 2.075}, "mean_B_O_B_angles_degrees": {"in the plane": 155.1, "across the plane": 169.2}, "electronic_permittivity_r2scan": 5.84, "share_of_exact_exchange": 0.171, "orbitals_of_the_edges_r2scan": {"valence": {"O 2p": 0.757, "Pb 6s": 0.236}, "conduction": {"O 2s": 0.148, "O 2p": 0.051, "Hf 5s": 0.01, "Hf 5d": 0.044, "Pb 6p": 0.744}}, "gap_eV": {"r²SCAN": 2.741, "HSE06": 3.283, "dielectric-dependent hybrid": 3.427, "that hybrid with spin–orbit coupling": 3.087}, "structure_before_relaxing_A": {"symbols": ["O", "O", "O", "O", "O", "O", "O", "O", "O", "O", "O", "O", "Hf", "Hf", "Hf", "Hf", "Pb", "Pb", "Pb", "Pb"], "cell": [[5.676, 0.0, 0.0], [0.0, 5.676, 0.0], [0.0, 0.0, 8.341364]], "positions": [[1.2771, 1.5609, -0.20854], [4.1151, 1.2771, 0.20854], [1.5609, 4.3989, -0.20854], [4.3989, 4.1151, 0.20854], [0.283792, 0.0, 2.085341], [2.554208, 2.838, 2.085341], [1.5609, 1.2771, 4.379222], [4.3989, 1.5609, 3.962142], [1.2771, 4.1151, 4.379222], [4.1151, 4.3989, 3.962142], [-0.283792, 0.0, 6.256023], [3.121792, 2.838, 6.256023], [0.0, 0.0, 0.0], [2.838, 2.838, 0.0], [0.0, 0.0, 4.170682], [2.838, 2.838, 4.170682], [2.838, 0.0, 2.085341], [0.0, 2.838, 2.085341], [2.838, 0.0, 6.256023], [0.0, 2.838, 6.256023]]}, "structure_after_relaxing_A": {"symbols": ["O", "O", "O", "O", "O", "O", "O", "O", "O", "O", "O", "O", "Hf", "Hf", "Hf", "Hf", "Pb", "Pb", "Pb", "Pb"], "cell": [[5.676, 0.0, 0.0], [0.0, 5.676, 0.0], [0.0, -0.048684, 8.41772]], "positions": [[1.114266, 1.674471, 8.31178], [3.952266, 1.114845, 0.10594], [1.723734, 4.512471, 8.31178], [4.561734, 3.952845, 0.10594], [0.198131, -0.012171, 2.10443], [2.639869, 2.825829, 2.10443], [1.723734, 1.090504, 4.3148], [4.561734, 1.698813, 4.10292], [1.114266, 3.928504, 4.3148], [3.952266, 4.536813, 4.10292], [5.477869, -0.036513, 6.31329], [3.036131, 2.801487, 6.31329], [-0.0, 0.0, 0.0], [2.838, 2.838, 0.0], [0.0, -0.024342, 4.20886], [2.838, 2.813658, 4.20886], [2.778943, -0.012171, 2.10443], [0.059057, 2.825829, 2.10443], [2.897057, -0.036513, 6.31329], [-0.059057, 2.801487, 6.31329]]}}, {"material": "Ca₀.₅Pb₀.₅SnO₃", "is_an_ordered_model_of_an_alloy": true, "strains_along_the_cell_vectors_in_the_plane_percent": [0.0, 0.0], "principal_strains_in_the_plane_percent": [0.0, 0.0], "strain_along_the_growth_percent": 0.05, "mean_bonds_A": {"Sn–O": 2.066}, "mean_B_O_B_angles_degrees": {"in the plane": 153.0, "across the plane": 151.9}, "electronic_permittivity_r2scan": 4.71, "share_of_exact_exchange": 0.212, "orbitals_of_the_edges_r2scan": {"valence": {"O 2s": 0.008, "O 2p": 0.685, "Sn 5p": 0.012, "Pb 6s": 0.292}, "conduction": {"O 2s": 0.141, "O 2p": 0.279, "Sn 5s": 0.499, "Ca 4s": 0.023, "Pb 6s": 0.051}}, "gap_eV": {"r²SCAN": 2.291, "HSE06": 2.948, "dielectric-dependent hybrid": 3.36, "that hybrid with spin–orbit coupling": 3.34}, "structure_before_relaxing_A": {"symbols": ["O", "O", "O", "O", "O", "O", "O", "O", "O", "O", "O", "O", "Sn", "Sn", "Sn", "Sn", "Ca", "Pb", "Ca", "Pb"], "cell": [[5.676, 0.0, 0.0], [0.0, 5.676, 0.0], [0.0, 0.0, 8.027]], "positions": [[1.2771, 1.5609, -0.200677], [4.1151, 1.2771, 0.200677], [1.5609, 4.3989, -0.200677], [4.3989, 4.1151, 0.200677], [0.283797, 0.0, 2.00675], [2.554203, 2.838, 2.00675], [1.2771, 1.5609, 4.214177], [4.1151, 1.2771, 3.812823], [1.5609, 4.3989, 4.214177], [4.3989, 4.1151, 3.812823], [-0.283797, 0.0, 6.02025], [3.121797, 2.838, 6.02025], [0.0, 0.0, 0.0], [2.838, 2.838, 0.0], [0.0, 0.0, 4.0135], [2.838, 2.838, 4.0135], [2.838, 0.0, 2.00675], [0.0, 2.838, 2.00675], [2.838, 0.0, 6.02025], [0.0, 2.838, 6.02025]]}, "structure_after_relaxing_A": {"symbols": ["O", "O", "O", "O", "O", "O", "O", "O", "O", "O", "O", "O", "Sn", "Sn", "Sn", "Sn", "Ca", "Pb", "Ca", "Pb"], "cell": [[5.676, 0.0, 0.0], [0.0, 5.676, 0.0], [0.0, 0.0, 8.030872]], "positions": [[1.2339, 1.597333, 7.680123], [3.994058, 1.16583, 0.384128], [1.681942, 4.51017, 7.646745], [4.4421, 4.078667, 0.350749], [0.536506, 0.011333, 2.007718], [2.423896, 3.055433, 2.007718], [1.2339, 1.597333, 4.366185], [3.994058, 1.16583, 3.631309], [1.681942, 4.51017, 4.399564], [4.4421, 4.078667, 3.664687], [5.139494, -0.011333, 6.023154], [3.252104, 2.620567, 6.023154], [-0.0, 0.0, 0.0], [2.838, 2.838, 0.0], [-0.0, 0.0, 4.015436], [2.838, 2.838, 4.015436], [2.892723, -0.226021, 2.007718], [-0.057295, 2.709445, 2.007718], [2.783277, 0.226021, 6.023154], [0.057295, 2.966555, 6.023154]]}}], "superlattice": {"thicknesses_A": {"Ca₀.₅Pb₀.₅SnO₃": 22.1, "PbHfO₃": 27.4}, "atoms_held": [1, 3, 6, 8, 11, 14, 17, 20, 23, 26, 29, 31, 34, 36, 39, 42, 45, 48, 51, 53, 56, 59, 63, 66, 70, 73, 76, 79, 82, 85, 89, 92, 95, 98, 102, 105, 108, 111, 115, 118], "structure_before_relaxing_A": {"symbols": ["O", "O", "O", "O", "O", "O", "O", "O", "O", "O", "O", "O", "O", "O", "O", "O", "O", "O", "O", "O", "O", "O", "O", "O", "O", "O", "O", "O", "O", "O", "O", "O", "O", "Sn", "Sn", "Sn", "Sn", "Sn", "Sn", "Sn", "Sn", "Sn", "Sn", "Sn", "Ca", "Ca", "Ca", "Pb", "Pb", "Pb", "Ca", "Ca", "Pb", "Pb", "Pb", "O", "O", "O", "O", "O", "O", "O", "O", "O", "O", "O", "O", "O", "O", "O", "O", "O", "O", "O", "O", "O", "O", "O", "O", "O", "O", "O", "O", "O", "O", "O", "O", "O", "O", "O", "O", "O", "O", "O", "Hf", "Hf", "Hf", "Hf", "Hf", "Hf", "Hf", "Hf", "Hf", "Hf", "Hf", "Hf", "Hf", "Pb", "Pb", "Pb", "Pb", "Pb", "Pb", "Pb", "Pb", "Pb", "Pb", "Pb", "Pb", "Pb"], "cell": [[5.676, 0.0, 0.0], [0.0, 5.676, 0.0], [0.0, -0.158223, 49.442488]], "positions": [[1.2339, 1.43911, 49.091739], [1.2339, 1.597333, 7.680123], [1.2339, 1.597333, 15.710995], [3.994058, 1.16583, 8.415], [3.994058, 1.16583, 16.445872], [1.681942, 4.351947, 49.058361], [1.681942, 4.51017, 7.646745], [1.681942, 4.51017, 15.677617], [4.4421, 4.078667, 8.381621], [4.4421, 4.078667, 16.412493], [0.536506, 0.011333, 2.007718], [0.536506, 0.011333, 10.03859], [0.536506, 0.011333, 18.069462], [2.423896, 3.055433, 2.007718], [2.423896, 3.055433, 10.03859], [2.423896, 3.055433, 18.069462], [1.2339, 1.597333, 4.366185], [1.2339, 1.597333, 12.397057], [1.2339, 1.597333, 20.427929], [3.994058, 1.16583, 3.631309], [3.994058, 1.16583, 11.662181], [3.994058, 1.16583, 19.693053], [1.681942, 4.51017, 4.399564], [1.681942, 4.51017, 12.430436], [1.681942, 4.51017, 20.461308], [4.4421, 4.078667, 3.664687], [4.4421, 4.078667, 11.695559], [4.4421, 4.078667, 19.726431], [5.139494, -0.011333, 6.023154], [5.139494, -0.011333, 14.054026], [3.252104, 2.620567, 6.023154], [3.252104, 2.620567, 14.054026], [3.252104, 2.620567, 22.084898], [0.0, 0.0, -0.0], [0.0, 0.0, 8.030872], [0.0, 0.0, 16.061744], [2.838, 2.838, 8.030872], [2.838, 2.838, 16.061744], [0.0, 0.0, 4.015436], [0.0, 0.0, 12.046308], [0.0, 0.0, 20.07718], [2.838, 2.838, 4.015436], [2.838, 2.838, 12.046308], [2.838, 2.838, 20.07718], [2.892723, 5.449979, 2.007718], [2.892723, 5.449979, 10.03859], [2.892723, 5.449979, 18.069462], [5.618705, 2.709445, 2.007718], [5.618705, 2.709445, 10.03859], [5.618705, 2.709445, 18.069462], [2.783277, 0.226021, 6.023154], [2.783277, 0.226021, 14.054026], [0.057295, 2.966555, 6.023154], [0.057295, 2.966555, 14.054026], [0.057295, 2.966555, 22.084898], [1.114266, 1.710984, 24.083388], [1.114266, 1.6623, 32.501108], [1.114266, 1.613616, 40.918828], [3.952266, 1.102674, 24.295268], [3.952266, 1.05399, 32.712988], [3.952266, 1.005306, 41.130708], [3.952266, 1.114845, 0.10594], [1.723734, 4.548984, 24.083388], [1.723734, 4.5003, 32.501108], [1.723734, 4.451616, 40.918828], [4.561734, 3.940674, 24.295268], [4.561734, 3.89199, 32.712988], [4.561734, 3.843306, 41.130708], [4.561734, 3.952845, 0.10594], [0.198131, -0.024342, 26.293758], [0.198131, -0.073026, 34.711478], [0.198131, -0.12171, 43.129198], [2.639869, 2.813658, 26.293758], [2.639869, 2.764974, 34.711478], [2.639869, 2.71629, 43.129198], [1.723734, 1.078333, 28.504128], [1.723734, 1.029649, 36.921848], [1.723734, 0.980965, 45.339568], [4.561734, 1.686642, 28.292248], [4.561734, 1.637958, 36.709968], [4.561734, 1.589274, 45.127688], [1.114266, 3.916333, 28.504128], [1.114266, 3.867649, 36.921848], [1.114266, 3.818965, 45.339568], [3.952266, 4.524642, 28.292248], [3.952266, 4.475958, 36.709968], [3.952266, 4.427274, 45.127688], [5.477869, -0.0, 22.084898], [5.477869, -0.048684, 30.502618], [5.477869, -0.097368, 38.920338], [5.477869, -0.146052, 47.338058], [3.036131, 2.789316, 30.502618], [3.036131, 2.740632, 38.920338], [3.036131, 2.691948, 47.338058], [0.0, -0.012171, 24.189328], [0.0, -0.060855, 32.607048], [0.0, -0.109539, 41.024768], [2.838, 2.825829, 24.189328], [2.838, 2.777145, 32.607048], [2.838, 2.728461, 41.024768], [2.838, 2.838, 0.0], [0.0, -0.036513, 28.398188], [0.0, -0.085197, 36.815908], [0.0, -0.133881, 45.233628], [2.838, 2.801487, 28.398188], [2.838, 2.752803, 36.815908], [2.838, 2.704119, 45.233628], [2.778943, -0.024342, 26.293758], [2.778943, -0.073026, 34.711478], [2.778943, -0.12171, 43.129198], [0.059057, 2.813658, 26.293758], [0.059057, 2.764974, 34.711478], [0.059057, 2.71629, 43.129198], [2.897057, -0.0, 22.084898], [2.897057, -0.048684, 30.502618], [2.897057, -0.097368, 38.920338], [2.897057, -0.146052, 47.338058], [5.616943, 2.789316, 30.502618], [5.616943, 2.740632, 38.920338], [5.616943, 2.691948, 47.338058]]}, "structure_after_relaxing_A": {"symbols": ["O", "O", "O", "O", "O", "O", "O", "O", "O", "O", "O", "O", "O", "O", "O", "O", "O", "O", "O", "O", "O", "O", "O", "O", "O", "O", "O", "O", "O", "O", "O", "O", "O", "Sn", "Sn", "Sn", "Sn", "Sn", "Sn", "Sn", "Sn", "Sn", "Sn", "Sn", "Ca", "Ca", "Ca", "Pb", "Pb", "Pb", "Ca", "Ca", "Pb", "Pb", "Pb", "O", "O", "O", "O", "O", "O", "O", "O", "O", "O", "O", "O", "O", "O", "O", "O", "O", "O", "O", "O", "O", "O", "O", "O", "O", "O", "O", "O", "O", "O", "O", "O", "O", "O", "O", "O", "O", "O", "O", "Hf", "Hf", "Hf", "Hf", "Hf", "Hf", "Hf", "Hf", "Hf", "Hf", "Hf", "Hf", "Hf", "Pb", "Pb", "Pb", "Pb", "Pb", "Pb", "Pb", "Pb", "Pb", "Pb", "Pb", "Pb", "Pb"], "cell": [[5.676, 0.0, 0.0], [0.0, 5.676, 0.0], [0.0, -0.158223, 49.442488]], "positions": [[1.171029, 1.474572, 49.171395], [1.2339, 1.597333, 7.680123], [1.226298, 1.602685, 15.712228], [3.994058, 1.16583, 8.415], [3.983996, 1.154366, 16.437308], [1.662685, 4.331379, 49.193666], [1.681942, 4.51017, 7.646745], [1.684295, 4.512531, 15.687175], [4.4421, 4.078667, 8.381621], [4.441664, 4.076915, 16.406846], [0.508831, 0.001855, 2.015419], [0.536506, 0.011333, 10.03859], [0.518175, 0.01697, 18.05556], [2.479992, 3.014342, 2.007959], [2.423896, 3.055433, 10.03859], [2.441819, 3.034413, 18.061001], [1.221956, 1.606797, 4.353598], [1.2339, 1.597333, 12.397057], [1.183107, 1.640227, 20.362414], [3.9843, 1.155105, 3.626116], [3.994058, 1.16583, 11.662181], [3.987722, 1.148005, 19.720444], [1.684486, 4.515389, 4.389926], [1.681942, 4.51017, 12.430436], [1.655428, 4.479149, 20.343958], [4.444485, 4.073663, 3.659894], [4.4421, 4.078667, 11.695559], [4.440606, 4.068152, 19.780529], [5.138024, -0.010602, 6.024399], [5.139494, -0.011333, 14.054026], [3.249983, 2.61796, 6.023043], [3.252104, 2.620567, 14.054026], [3.156198, 2.791405, 22.122045], [0.014647, -0.017134, -0.013644], [0.0, -0.0, 8.030872], [-0.006352, 0.000705, 16.053726], [2.838, 2.838, 8.030872], [2.843226, 2.832752, 16.056845], [-0.008073, 0.00157, 4.017073], [0.0, -0.0, 12.046308], [0.004683, -0.002572, 20.059372], [2.842452, 2.835651, 4.017289], [2.838, 2.838, 12.046308], [2.833397, 2.813343, 20.074928], [2.871514, 5.438394, 2.007414], [2.892723, 5.449979, 10.03859], [2.879423, 5.432944, 18.054213], [5.647312, 2.722087, 1.980294], [5.618705, 2.709445, 10.03859], [5.642521, 2.718286, 18.080738], [2.780758, 0.224289, 6.020418], [2.783277, 0.226021, 14.054026], [0.059544, 2.967433, 6.019383], [0.057295, 2.966555, 14.054026], [0.019435, 2.935488, 22.162215], [1.139042, 1.70654, 24.049041], [1.114266, 1.6623, 32.501108], [1.112348, 1.614648, 40.910195], [3.982696, 1.151398, 24.421782], [3.952266, 1.05399, 32.712988], [3.952015, 1.005216, 41.129252], [3.998778, 1.122571, 0.286219], [1.691206, 4.53386, 24.042325], [1.723734, 4.5003, 32.501108], [1.721534, 4.450059, 40.925225], [4.535701, 3.986563, 24.39032], [4.561734, 3.89199, 32.712988], [4.557473, 3.847065, 41.135746], [4.473853, 4.038946, 0.202627], [0.241185, -0.017324, 26.308879], [0.198131, -0.073026, 34.711478], [0.206045, -0.103818, 43.133605], [2.599532, 2.828924, 26.309714], [2.639869, 2.764974, 34.711478], [2.633555, 2.692413, 43.126815], [1.723809, 1.083457, 28.529163], [1.723734, 1.029649, 36.921848], [1.71007, 0.998979, 45.369284], [4.551557, 1.680552, 28.283878], [4.561734, 1.637958, 36.709968], [4.575625, 1.599685, 45.10813], [1.115868, 3.922053, 28.534016], [1.114266, 3.867649, 36.921848], [1.13697, 3.839081, 45.35838], [3.964362, 4.517453, 28.292846], [3.952266, 4.475958, 36.709968], [3.960121, 4.424028, 45.082145], [5.371723, -0.013668, 22.118725], [5.475221, -0.036266, 30.508122], [5.477869, -0.097368, 38.920338], [5.400119, -0.183375, 47.339821], [3.039687, 2.786381, 30.508539], [3.036131, 2.740632, 38.920338], [3.110963, 2.701213, 47.323828], [-0.017164, 0.016677, 24.210248], [0.0, -0.060855, 32.607048], [1.3e-05, -0.108548, 41.027956], [2.854093, 2.848159, 24.215993], [2.838, 2.777145, 32.607048], [2.836833, 2.728236, 41.024483], [2.821482, 2.795888, -0.031751], [0.005512, -0.032382, 28.404918], [0.0, -0.085197, 36.815908], [-0.009015, -0.128605, 45.242988], [2.833814, 2.806256, 28.406624], [2.838, 2.752803, 36.815908], [2.850885, 2.70031, 45.230227], [2.785449, -0.01468, 26.317444], [2.778943, -0.073026, 34.711478], [2.77662, -0.113595, 43.123491], [0.048331, 2.824989, 26.319852], [0.059057, 2.764974, 34.711478], [0.060402, 2.714182, 43.123793], [2.822442, 0.071918, 22.10529], [2.897419, -0.045946, 30.509781], [2.897057, -0.097368, 38.920338], [2.865367, -0.176705, 47.348104], [5.617406, 2.785922, 30.511084], [5.616943, 2.740632, 38.920338], [5.642848, 2.722913, 47.295115]]}}, "run_times": ["r²SCAN relaxation of a strained layer in the DFT code, 4 runs (20 atoms): 45 to 84 s each on 16 vCPUs (AMD EPYC, Intel Xeon).", "r²SCAN bands and permittivity of a strained layer in the DFT code, 2 runs (20 atoms): 83 to 117 s each on 16 vCPUs (AMD EPYC).", "r²SCAN, HSE06, dielectric-dependent hybrid and spin–orbit levels of a strained layer in the DFT code, 2 runs (20 atoms): 201 to 250 s each on 16 vCPUs (AMD EPYC, Intel Xeon).", "r²SCAN relaxation of the superlattice (120 atoms): 284 s on 16 vCPUs (AMD EPYC)."]}